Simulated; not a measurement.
{"formula": "Sr2ScWO6", "space_group": "R-3", "property": "magnetic ordering temperature, exchange couplings and magnons", "method": {"name": "r²SCAN+U (U = 3 eV on W) fit to collinear orders' energies, with a classical Monte Carlo", "program": "The DFT code and UppASD 6.0.2", "known_error": "On oxides and fluorides with a U it was mostly too low, and came within a quarter of the measured ordering temperature for 7 of 9 in our first test but only 1 of 11 in a second, where it gave 0.1 to 2 times the measured one, and it was far too high for a ferromagnetic iodide."}, "notes": ["These values belong to the calculated collinear order, which may well not be the real one, and another order would have others.", "The couplings are from the energies of collinear orders, with the relaxed crystal held. 17 runs were made, in cells of up to 40 atoms. The k-meshes have 36 to 75 points.", "The model leaves out anisotropy, which can hold a collinear order against a small gain.", "The Curie–Weiss temperature is much rougher than an ordering temperature, and can have the wrong sign where couplings compete.", "A coupling's neighbours are the number of such pairs that an atom of its first site has, on average.", "With the same couplings, quantum spins S would have mean-field and Curie–Weiss temperatures (S + 1)/S times as large as these classical ones.", "With a U the couplings and magnons may still be too strong. Classical spins order too low, which can hide that in the temperature.", "The values leave out spin–orbit coupling.", "The remaining notes are on the crystal's structure and ground state.", "The gap in r²SCAN+U may be too narrow, but a U on Mo or W can also open a gap in a crystal that is really a metal.", "The magnetic orders were compared without spin–orbit coupling, which is strong on W, and can change which is lowest.", "r²SCAN+U can choose the wrong magnetic order, or give one to a crystal that really has none.", "A U can give moments to a compound with one d electron that really has none, as it does the metal SrVO₃, and VO₂, whose ions really pair.", "With a U, an order of the d orbitals can distort a crystal far more than it really does."], "caution": "Some of these results are doubtful; see the notes after them.", "structure": {"cell": {"a": 5.735, "c": 13.625}, "sites": [["Sr", "6c", 0, 0, 0.251], ["Sc", "3a", 0, 0, 0], ["W", "3b", 0, 0, 0.5], ["O", "18f", 0.0079, 0.4502, 0.2467]], "relaxed_in": "r²SCAN+U (U = 3 eV on W)", "starting_structure": "a calculated one, made by putting other elements into a structure from the Materials Project or the Crystallography Open Database and relaxing it with the learned potential PET-OMat"}, "values": {"neel_temperature_K": null, "mean_field_temperature_K": null, "curie_weiss_temperature_K": -3.7, "model_keeps_the_order": false, "magnon_bandwidth_meV": null, "mean_spins_with_what_they_induce_μB": {"W": 1.0}, "chief_couplings": [{"pair": "W–W", "distance_Å": 5.62, "neighbours": 6, "spins": "33% opposed", "J_meV": 0.39}, {"pair": "W–W", "distance_Å": 5.73, "neighbours": 6, "spins": "67% opposed", "J_meV": -0.19}, {"pair": "W–W", "distance_Å": 8.03, "neighbours": 2, "spins": "opposed", "J_meV": -1.07}]}, "ground_state": {"method": "r²SCAN+U", "program": "dft", "energy_above_hull_meV_per_atom": 0, "magnetic_order": "antiferromagnetic"}, "notes_on_the_results": {"notes": ["They are fitted to E = −Σ J e·e over pairs of unit vectors, so a positive J favours parallel spins. There are 7 couplings, out to 8.0 Å, which take in those of longer bonds. The fit misses the energies by 0.01 meV per spin, where those energies span 2.9 meV per spin.", "All of one atom's couplings add up to: W +3.30 meV. In such a sum each counts as positive where it favours this order. In the model, parallel spins lie 2.1 meV per spin above this order, with the structure held.", "Cooled in UppASD, the model ends in a spiral or canted state, 0.03 meV per spin below this order. That gain is 1.9% of the cooled state's energy. In that state the W–W pairs at 5.62 Å that are opposed in this order have a mean cosine of +0.71, and the W–W pairs at 5.62 Å that are parallel in this order have a mean cosine of +0.40.", "In a classical Monte Carlo (UppASD) the cooled state orders at 5.5 K, against 13 K in mean field. Since that state isn't the collinear order that was calculated, neither of its temperatures is given as a value. In one direction the order has next to no stiffness, so the Monte Carlo's figure depends much on the shape of the sample that was simulated, and isn't given as a value.", "The remaining notes are on the crystal's structure and ground state.", "The crystal's relaxation began in space group I4/m with 10 atoms in the primitive cell, and didn't keep that symmetry.", "The lowest calculated mixture of competing phases rests on the fitted energy of W, with which that metal's compounds are usually off by 0.1 eV for each of its atoms, and seldom by over 0.3. Alloys and other metal-rich compounds of W are left out in r²SCAN+U, and one of them might lower the mixture."]}, "run_times": {"this_property": ["r²SCAN+U single point, 17 runs (spin-polarised): from 16 s (20 atoms, 75 k-points) to 39 s (40 atoms, 45 k-points) on 16 vCPUs (AMD EPYC), summing to 8.6 min.", "UppASD, classical Heisenberg Monte Carlo temperature scan with the model's ground state (2 spins and 14 couplings per cell, supercells of some thousands of spins): 60 s on 16 vCPUs (AMD EPYC).", "Together these used 2.6 vCPU-hours."]}}